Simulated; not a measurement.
{"material": "amorphous Si₅₆H₄₄ at 2.072 g/cm³", "family": "covalent amorphous films", "design": {"base": "Si", "second": "H", "second_percent": 44, "third": null, "third_percent": 0, "fourth": null, "fourth_percent": 0, "packing": 100}, "nominal_atomic_percent": {"H": 44.0, "Si": 56.0}, "method": "One cell of this glass, which learned potentials quenched from the melt and DFT then relaxed. One cell's values scatter about the glass's. Springs hindered gas molecules from forming while it was hot, and where there is Si they also hinder any O from bonding to C or H. The density is an input. So fast a quench leaves far more dangling bonds than a real film has, and the composition may really crystallise or unmix. VASP then calculated the cells in r²SCAN+rVV10 at one k-point, without spin. A cell counts as relaxed if no force is over 0.15 eV/Å. A learned potential proposes how the ions follow a strain or a field, and directions in which it slides are pinned. That can leave one cell's modulus a fifth too high. The moduli are Voigt's averages, an upper bound. Neighbours are counted within 0.4 Å of the sum of their covalent radii but not across four-membered rings, and their means are over the atoms other than hydrogen. The mean bond length averages each kind of bond's median, and leaves out bonds to hydrogen. The formation energy is from the elements' crystals and molecules, whose runs had their own cutoff and k-meshes, with no correction. The electrons' responses are plain r²SCAN's. The spectrum is of independent electrons on a finer mesh, with the empty bands raised by HSE06's shift. The index is at 633 nm, from ε∞ in a finite field, with that spectrum's dispersion. A defect's absorption can pull a cell's index below √ε∞.", "check_against_measurements": {"summary": "Against measurements on deposited films, at their measured densities, this method's mean error, and its root-mean-square error in a change, were: Young's modulus 15% high and 31% (9 cases, and 4 with no value); index 31% high and 76% (10 cases, and 7 with no value); dielectric constant κ 4% low and 23% (13 cases, and 1 with no value). Over amorphous materials of all sorts, they were 1% high and 2% for 50 bond lengths, and 1% high and 13% for 53 coordination numbers. The index did no better than predicting no change. No formation energy or thermal conductivity was compared.", "properties": {"Young's modulus": {"bar": "missed, with an error in a change of 31%, against a bar of 22% and 143% for predicting no change", "least_change_taken_as_resolved": "37%"}, "dielectric constant κ": {"bar": "missed, with an error in a change of 23%, against a bar of 15% and 40% for predicting no change", "least_change_taken_as_resolved": "27%"}, "mean bond length": {"bar": "missed, with an error in a change of 2.7% among films, against a bar of 2% and 22% for predicting no change", "least_change_taken_as_resolved": "4%"}, "mean coordination number": {"bar": "missed, with an error in a change of 13% (15% among films), against a bar of 10% and 69% for predicting no change", "least_change_taken_as_resolved": "17%"}}, "failed": {"refractive index": "an error in a change of 76%, against a bar of 3.5% and 18% for predicting no change"}}, "atoms_in_the_cell": {"H": 64, "Si": 82}, "density_g_per_cm3": 2.072, "youngs_modulus_gpa": 81.083, "mean_coordination": 4.012, "mean_bond_length_angstrom": 2.324, "formation_energy_ev_per_atom": 0.206, "pressure_gpa": 5.521, "bulk_modulus_gpa": 61.702, "shear_modulus_gpa": 31.649, "failures": [], "structure_from_the_learned_potential": {"cubic_cell_side_angstrom": 12.38, "positions_angstrom": {"H": [[9.295, 1.323, 3.404], [8.072, 8.046, 11.984], [8.852, 1.965, 11.532], [3.555, 10.103, 4.989], [7.928, 11.974, 9.579], [10.82, 9.317, 2.002], [8.33, 1.823, 8.186], [3.949, 9.586, 10.218], [10.588, 2.677, 7.934], [10.608, 1.528, 11.79], [8.038, 2.838, 4.086], [9.4, 3.029, 1.23], [11.393, 7.115, 1.297], [8.544, 9.32, 10.404], [0.343, 5.156, 1.335], [0.447, 8.414, 9.181], [6.796, 8.518, 4.339], [11.797, 1.525, 8.619], [3.726, 9.717, 2.865], [11.98, 11.178, 1.531], [2.614, 8.063, 3.987], [2.729, 7.668, 9.169], [7.782, 0.153, 0.027], [7.056, 10.254, 11.836], [9.236, 5.972, 6.501], [10.274, 3.979, 11.681], [5.579, 10.261, 7.689], [6.681, 3.038, 9.623], [10.883, 3.756, 5.606], [7.505, 4.623, 2.131], [9.796, 1.002, 9.946], [3.127, 10.81, 6.953], [0.557, 6.564, 7.118], [2.351, 7.193, 7.022], [4.137, 8.673, 6.899], [4.176, 6.542, 7.641], [11.271, 3.939, 3.136], [9.653, 0.83, 1.292], [7.632, 10.152, 8.445], [9.675, 9.393, 11.949], [10.476, 4.951, 1.279], [0.963, 11.083, 6.832], [10.387, 7.36, 11.585], [5.883, 10.936, 9.771], [10.035, 4.907, 4.148], [10.213, 1.016, 6.675], [5.41, 9.775, 4.487], [10.902, 12.026, 2.918], [1.878, 3.158, 0.56], [6.777, 1.088, 11.013], [11.232, 9.479, 10.484], [0.297, 8.466, 6.958], [8.939, 9.426, 2.741], [10.037, 11.53, 8.49], [4.674, 8.021, 5.129], [6.928, 11.948, 7.381], [2.181, 9.325, 8.049], [6.44, 4.382, 3.927], [9.126, 11.093, 6.876], [9.847, 9.836, 5.044], [7.268, 6.407, 7.164], [11.844, 3.796, 10.033], [8.837, 3.335, 6.422], [5.886, 0.912, 8.857]], "Si": [[8.257, 6.515, 5.515], [2.8, 1.597, 7.39], [11.684, 7.51, 4.43], [5.447, 12.313, 1.15], [9.159, 2.999, 7.833], [11.673, 4.391, 11.396], [1.083, 11.295, 9.214], [7.297, 8.619, 5.738], [10.723, 0.992, 3.514], [4.949, 1.94, 6.546], [4.93, 8.401, 0.664], [0.405, 2.989, 0.492], [12.216, 11.063, 5.858], [11.858, 9.546, 9.127], [8.11, 8.898, 9.064], [3.256, 11.756, 8.075], [1.311, 10.225, 11.268], [10.699, 6.302, 8.83], [2.939, 5.366, 5.21], [4.677, 6.691, 4.518], [2.338, 9.298, 4.762], [4.413, 10.983, 9.975], [0.133, 5.333, 7.804], [7.491, 11.959, 4.081], [11.079, 9.057, 6.011], [1.393, 5.769, 2.183], [8.933, 12.019, 0.799], [10.149, 6.364, 1.573], [8.351, 2.889, 0.187], [1.083, 7.902, 11.571], [3.647, 5.173, 7.399], [2.223, 2.558, 9.427], [2.704, 6.766, 10.345], [10.138, 8.406, 8.001], [4.894, 2.036, 4.255], [2.334, 11.402, 0.629], [6.366, 5.216, 5.147], [3.499, 4.873, 1.789], [5.411, 11.224, 4.743], [4.887, 7.093, 11.12], [6.804, 5.748, 1.436], [6.886, 5.612, 8.376], [9.39, 11.985, 9.742], [11.954, 2.736, 2.628], [6.431, 2.088, 1.262], [1.54, 2.16, 3.662], [4.628, 3.435, 0.348], [8.079, 10.569, 2.342], [5.517, 12.104, 6.909], [5.952, 1.818, 10.028], [11.341, 0.767, 5.749], [9.789, 6.34, 3.825], [0.963, 1.972, 5.914], [11.563, 6.702, 10.956], [8.887, 4.865, 9.152], [2.05, 4.851, 9.071], [4.244, 0.057, 3.197], [8.091, 4.818, 11.301], [1.354, 7.96, 1.474], [5.665, 4.098, 7.083], [10.028, 10.789, 11.626], [3.871, 2.13, 10.991], [5.545, 8.795, 7.345], [0.809, 10.709, 3.809], [1.976, 0.042, 2.738], [3.353, 3.626, 3.719], [4.916, 6.681, 2.248], [5.865, 5.092, 11.754], [8.564, 10.587, 5.612], [6.426, 10.181, 0.806], [0.407, 1.109, 9.64], [12.09, 9.009, 2.698], [7.057, 1.879, 3.524], [3.12, 9.436, 1.531], [0.806, 5.723, 4.466], [12.311, 4.062, 5.879], [8.424, 6.734, 0.184], [12.033, 1.149, 11.787], [12.068, 11.345, 0.067], [1.819, 8.545, 6.861], [3.952, 12.369, 11.772], [6.156, 7.606, 9.235]]}}, "structure_relaxed_by_dft": {"cubic_cell_side_angstrom": 12.38, "positions_angstrom": {"H": [[9.307, 1.31, 3.514], [7.979, 8.017, 12.012], [8.844, 1.953, 11.545], [3.514, 10.06, 4.939], [7.813, 12.057, 9.658], [10.811, 9.305, 1.915], [8.356, 1.78, 8.208], [3.914, 9.56, 10.36], [10.621, 2.675, 7.924], [10.567, 1.523, 11.754], [8.042, 2.866, 4.118], [9.42, 3.066, 1.253], [11.411, 7.155, 1.293], [8.622, 9.04, 10.445], [0.338, 5.157, 1.295], [0.384, 8.379, 9.108], [6.834, 8.572, 4.242], [11.8, 1.485, 8.576], [3.786, 9.663, 2.88], [11.946, 11.207, 1.502], [2.492, 8.028, 3.934], [2.697, 7.703, 9.134], [7.737, 0.193, 0.177], [7.075, 10.295, 11.843], [9.294, 5.98, 6.435], [10.256, 4.004, 11.643], [5.609, 10.212, 7.71], [6.522, 3.084, 9.443], [10.899, 3.729, 5.584], [7.474, 4.548, 2.112], [9.818, 0.935, 9.943], [3.204, 10.717, 6.976], [0.578, 6.553, 7.096], [2.353, 7.246, 7.054], [4.176, 8.599, 6.792], [4.143, 6.597, 7.703], [11.252, 3.954, 3.102], [9.706, 0.806, 1.344], [7.664, 10.182, 8.58], [9.555, 9.382, 11.996], [10.501, 4.968, 1.229], [1.065, 11.108, 6.814], [10.384, 7.285, 11.605], [5.919, 10.795, 9.858], [10.062, 4.873, 4.13], [10.274, 0.999, 6.76], [5.393, 9.842, 4.76], [10.933, 12.016, 2.983], [1.858, 3.059, 0.539], [6.813, 1.34, 11.059], [11.212, 9.412, 10.54], [0.252, 8.401, 6.92], [8.933, 9.397, 2.76], [9.862, 11.475, 8.46], [4.686, 8.15, 4.948], [7.017, 12.047, 7.364], [2.015, 9.452, 8.022], [6.4, 4.422, 3.911], [9.126, 11.085, 6.878], [9.92, 9.971, 4.948], [7.372, 6.48, 7.181], [11.882, 3.753, 10.031], [8.822, 3.313, 6.427], [5.83, 0.809, 8.971]], "Si": [[8.283, 6.542, 5.482], [2.835, 1.582, 7.429], [11.663, 7.514, 4.381], [5.433, 12.343, 1.175], [9.177, 2.958, 7.829], [11.676, 4.362, 11.387], [1.118, 11.242, 9.158], [7.32, 8.646, 5.657], [10.74, 0.985, 3.574], [4.959, 2.024, 6.56], [4.948, 8.402, 0.634], [0.38, 2.922, 0.484], [12.278, 11.06, 5.878], [11.811, 9.537, 9.177], [8.102, 8.857, 9.081], [3.425, 11.716, 8.054], [1.289, 10.246, 11.285], [10.715, 6.287, 8.837], [2.941, 5.444, 5.21], [4.671, 6.766, 4.471], [2.285, 9.281, 4.707], [4.443, 10.916, 10.015], [0.148, 5.329, 7.798], [7.475, 11.963, 4.067], [11.213, 9.002, 6.081], [1.38, 5.77, 2.155], [8.946, 12.021, 0.835], [10.175, 6.383, 1.549], [8.373, 2.899, 0.201], [1.075, 7.927, 11.579], [3.631, 5.23, 7.403], [2.185, 2.551, 9.435], [2.679, 6.802, 10.321], [10.126, 8.387, 8.018], [4.882, 2.076, 4.269], [2.375, 11.378, 0.616], [6.359, 5.291, 5.111], [3.481, 4.88, 1.767], [5.407, 11.319, 4.842], [4.879, 7.096, 11.083], [6.823, 5.719, 1.451], [6.959, 5.604, 8.33], [9.285, 11.954, 9.74], [11.943, 2.735, 2.638], [6.446, 2.089, 1.272], [1.546, 2.175, 3.659], [4.617, 3.429, 0.341], [8.075, 10.54, 2.351], [5.577, 12.226, 6.988], [5.899, 1.867, 10.017], [11.376, 0.758, 5.804], [9.788, 6.299, 3.786], [1.017, 1.955, 5.931], [11.586, 6.676, 10.965], [8.923, 4.817, 9.156], [2.049, 4.853, 9.081], [4.226, 0.071, 3.236], [8.09, 4.81, 11.29], [1.365, 7.975, 1.481], [5.649, 4.18, 7.042], [9.932, 10.762, 11.616], [3.821, 2.111, 11.002], [5.563, 8.779, 7.299], [0.769, 10.734, 3.78], [1.966, 0.046, 2.713], [3.35, 3.672, 3.729], [4.932, 6.668, 2.209], [5.864, 5.097, 11.768], [8.637, 10.602, 5.57], [6.421, 10.208, 0.809], [0.391, 1.054, 9.615], [12.065, 9.033, 2.657], [7.06, 1.903, 3.546], [3.149, 9.428, 1.542], [0.794, 5.726, 4.449], [12.327, 4.04, 5.872], [8.422, 6.722, 0.19], [11.984, 1.109, 11.751], [11.982, 11.305, 0.026], [1.809, 8.59, 6.836], [3.997, 12.355, 11.773], [6.144, 7.56, 9.179]]}}, "run_times": ["melt and quenches on learned NEPs in LAMMPS, and an anneal on PET-MAD-S 1.6, 6 runs (145 to 146 atoms): 4,647 to 8,149 s each on 4 vCPUs (AMD EPYC, Intel Xeon).", "r²SCAN+rVV10 relaxation in VASP, 6 runs (145 to 146 atoms): 324 to 763 s each on 16 vCPUs (AMD EPYC).", "r²SCAN response to a field in VASP, 4 runs (145 to 146 atoms): 741 to 1,362 s each on 16 vCPUs (AMD EPYC, Intel Xeon).", "r²SCAN+rVV10 force constants in VASP, 4 runs (145 to 146 atoms): 307 to 557 s each on 16 vCPUs (AMD EPYC, Intel Xeon).", "r²SCAN+rVV10 elastic constants in VASP, 6 runs (145 to 146 atoms): 432 to 845 s each on 16 vCPUs (AMD EPYC, Intel Xeon).", "HSE06 levels in VASP, 4 runs (145 to 146 atoms): 42 to 91 s each on 16 vCPUs (AMD EPYC, Intel Xeon).", "r²SCAN optical spectrum in VASP, 4 runs (145 to 146 atoms): 216 to 290 s each on 16 vCPUs (AMD EPYC, Intel Xeon)."]}